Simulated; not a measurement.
{"material": "K(110) on LaAlO₃(11−20) (rhombohedral perovskite structure)", "family": "metal films on oxides and halides", "design": {"metal": "K(110)", "substrate": "LaAlO3(11-20)"}, "interface": "K(110) on LaAlO₃(11−20) (rhombohedral perovskite structure)", "metal_structure": "bcc", "model": "A clean film on a clean face, at 0 K. It is strained to a common cell with at least six of its atoms to a layer, and never to a smaller one or a multiple of that, even where the two lattices match, so it usually meets the face at many different sites. The work of adhesion is the work to part them, or twice the metal's surface energy if that is less. The contact angle follows from it by the Young–Dupré equation.", "method": "r²SCAN+rVV10 with PAW at 450 eV, in the DFT code. The learned potential PET-MAD searched for the face's reconstruction and the film's placing, and DFT relaxed the lowest that it found, with the ceramic's lower half held and the film's outer layers rigid. There is no dipole correction. Each material's crystal and surface energy, and an insulator's band edges, were calculated once beforehand, and aren't among this design's timed runs.", "check_against_measurements": {"summary": "The work of adhesion was compared with published wetting, mostly read at second hand (Harding 1970, Ogino 1973, Li 1992, Gladkikh 2015, and others). Nearly all is of liquid drops, whose works were divided by 0.78, the median ratio of the liquids' measured tensions to the calculated surface energies. On 46 pairs, changes were 0.73 J/m² off, against 0.84 for predicting none, but changes of substrate alone were no better than predicting none, and Fe, Co and Ni on silica came out about 1 J/m² too low. So the least change is supported only for a change of metal. A single contact angle, fitted to all pairs, does better, at 0.60. Pairs that reacted in the laboratory were left out, though some are allowed here, such as Ti on MgO. The angle was not scored, and the height and the barrier are unchecked. Three pairs that were found later, on Y₂O₃ and BaTiO₃, were missed by 0.4 to 0.6 J/m², and leave those figures nearly as they are. Only 16 of the listed crystals were compared, so the rest are unchecked, as are films of Sb, Bi and compounds.", "properties": {"work of adhesion": {"bar": "missed, with an error in a change of 0.73 J/m² where at most 0.45 was allowed, and 73% of signs right where 80% were needed", "least_change_taken_as_resolved": "0.8 J/m²"}}, "failed": {"a work of adhesion's change between two substrates": "an error in a change of 0.68 J/m², against a bar of 0.45 and 0.60 for predicting no change"}}, "warnings": ["A barrier below about 1 eV may be no barrier at all, since r²SCAN's Fermi level stops near its own conduction edge, which lies up to 0.8 eV below HSE06's."], "caution": "Some of these results are doubtful; see the notes after them.", "work_of_adhesion_J_per_m2": 0.26, "work_to_part_J_per_m2": 0.5, "work_to_part_before_sides_relax_J_per_m2": 0.54, "work_to_part_by_PET_MAD_J_per_m2": 0.55, "given_back_as_sides_relax_J_per_m2": {"film": 0.02, "ceramic": 0.03}, "contact_angle_degrees": 0, "metal_surface_energy_J_per_m2": 0.13, "ceramic_surface_energy_mean_of_both_faces_J_per_m2": 1.86, "first_layer_above_highest_ceramic_atom_angstrom": 2.57, "first_layer_to_nearest_ceramic_atom": {"K–O": {"least_angstrom": 2.6, "mean_angstrom": 2.61, "film_atoms": 6, "film_atoms_near_the_least": 6, "near_means_within_angstrom": 0.35}, "K–La": {"least_angstrom": 4.19, "mean_angstrom": 4.24, "film_atoms": 6, "film_atoms_near_the_least": 6, "near_means_within_angstrom": 0.35}, "K–Al": {"least_angstrom": 3.75, "mean_angstrom": 3.85, "film_atoms": 6, "film_atoms_near_the_least": 6, "near_means_within_angstrom": 0.35}}, "in_the_top_angstrom_of_a_cell_of_the_bare_face": "3 O and 2 La", "area_angstrom2": 121.3, "film_principal_strains": [0.0097, 0.007], "angle_as_laid_between_film_shortest_in_plane_bond_and_face_shortest_repeat_degrees": 15.8, "k_mesh": [3, 2, 1], "electron_barrier_with_HSE06_edges_eV": 0.52, "ceramic_HSE06_gap_on_its_mesh_eV": 5.29, "barrier_range_over_the_middle_atoms_eV": 0.3, "barrier_definition": "The bulk's HSE06 conduction edge, lined up on the electrostatic potential at the slab's middle atoms, less the slab's r²SCAN+rVV10 Fermi level. The range is the span of those atoms' line-ups. That span is between single sites of a thin, relaxed slab, and isn't the mean's error. In 173 test designs the innermost atoms alone moved the mean by at most about 0.25 eV.", "bulk_HSE06_and_r2SCAN_edges_seconds_on_16_CPUs": 36, "crystals": ["LaAlO₃ is indexed in R-3c, with a = 5.353 Å, c = 13.077 Å, as DFT relaxed it. It started from the Crystallography Open Database's entry 1521190, which PET-MAD relaxed first."], "structure_relaxed_by_PET_MAD": {"cell_angstrom": [[-7.577, 5.344, 0.0], [-7.537, -10.687, 0.0], [0.0, 0.0, 35.122]], "elements": ["O", "O", "O", "O", "O", "O", "O", "O", "O", "La", "La", "La", "La", "La", "La", "Al", "Al", "Al", "Al", "Al", "Al", "O", "O", "O", "O", "O", "O", "O", "O", "O", "O", "O", "O", "O", "O", "O", "O", "O", "O", "La", "La", "La", "La", "La", "La", "Al", "Al", "Al", "Al", "Al", "Al", "O", "O", "O", "O", "O", "O", "O", "O", "O", "O", "O", "O", "O", "O", "O", "O", "O", "O", "La", "La", "La", "La", "La", "La", "Al", "Al", "Al", "Al", "Al", "Al", "O", "O", "O", "O", "O", "O", "O", "O", "O", "O", "O", "O", "O", "O", "O", "O", "O", "O", "La", "La", "La", "La", "La", "La", "Al", "Al", "Al", "Al", "Al", "Al", "O", "O", "O", "O", "O", "O", "O", "O", "O", "K", "K", "K", "K", "K", "K", "K", "K", "K", "K", "K", "K", "K", "K", "K", "K", "K", "K", "K", "K", "K", "K", "K", "K"], "positions_angstrom": [[-11.356, -3.673, 5.5], [-3.806, 1.671, 5.5], [-3.793, -3.673, 5.5], [-7.526, -7.019, 5.5], [-7.553, 3.668, 5.5], [-7.539, -1.675, 5.5], [-9.455, -0.002, 6.412], [-9.442, -5.346, 6.412], [-1.891, -0.002, 6.412], [-9.448, -2.674, 6.418], [-9.434, -8.017, 6.418], [-9.462, 2.67, 6.418], [-13.23, -2.674, 6.457], [-5.68, 2.669, 6.457], [-5.666, -2.674, 6.457], [-7.568, -5.563, 6.594], [-7.596, 5.124, 6.594], [-7.582, -0.22, 6.594], [-11.314, -5.128, 6.594], [-3.764, 0.216, 6.594], [-3.751, -5.128, 6.594], [-13.224, -5.345, 6.539], [-5.673, -0.001, 6.539], [-5.66, -5.345, 6.539], [-11.29, -1.433, 7.615], [-11.277, -6.776, 7.615], [-3.727, -1.433, 7.615], [-7.607, -3.914, 7.616], [-7.593, -9.258, 7.616], [-7.62, 1.429, 7.616], [-7.628, -1.2, 8.091], [-7.614, -6.543, 8.091], [-7.641, 4.144, 8.091], [-11.269, -4.147, 8.091], [-3.719, 1.197, 8.091], [-3.705, -4.147, 8.091], [-13.23, -2.672, 9.063], [-5.68, 2.671, 9.063], [-5.666, -2.672, 9.063], [-13.223, -5.345, 9.209], [-5.673, -0.001, 9.209], [-5.66, -5.345, 9.209], [-9.441, -5.345, 9.22], [-1.891, -0.001, 9.22], [-9.454, -0.001, 9.22], [-11.352, -2.667, 9.187], [-3.802, 2.677, 9.187], [-3.788, -2.667, 9.187], [-7.544, -2.679, 9.187], [-7.531, -8.022, 9.187], [-7.558, 2.665, 9.187], [-9.448, -2.672, 9.292], [-9.435, -8.016, 9.292], [-1.884, -2.672, 9.292], [-7.434, -9.426, 10.464], [-7.461, 1.261, 10.464], [-7.448, -4.082, 10.464], [-11.448, -1.261, 10.464], [-11.434, -6.605, 10.464], [-3.884, -1.261, 10.464], [-7.441, -6.754, 10.614], [-7.468, 3.933, 10.614], [-7.454, -1.411, 10.614], [-11.441, -3.933, 10.614], [-3.891, 1.41, 10.614], [-3.878, -3.933, 10.614], [-9.457, -0.004, 11.829], [-9.441, -5.347, 11.829], [-1.89, -0.002, 11.829], [-9.454, -2.668, 11.81], [-9.43, -8.016, 11.809], [-1.885, -2.67, 11.809], [-13.231, -2.67, 11.83], [-5.682, 2.672, 11.823], [-5.667, -2.669, 11.824], [-7.537, -5.343, 11.868], [-15.098, -5.345, 11.871], [-7.551, -0.001, 11.871], [-11.345, -5.345, 11.868], [-3.796, -0.0, 11.87], [-3.784, -5.343, 11.873], [-13.221, -5.348, 12.024], [-5.674, -0.003, 12.025], [-5.662, -5.345, 12.026], [-11.281, -1.443, 13.038], [-11.258, -6.79, 13.03], [-3.713, -1.445, 13.032], [-7.626, -3.904, 13.038], [-7.602, -9.248, 13.037], [-7.637, 1.438, 13.034], [-11.29, -4.1, 13.484], [-3.738, 1.238, 13.479], [-3.73, -4.102, 13.484], [-7.608, -1.248, 13.481], [-7.59, -6.595, 13.488], [-7.616, 4.092, 13.479], [-13.229, -2.68, 14.605], [-5.678, 2.663, 14.58], [-5.668, -2.676, 14.586], [-13.211, -5.357, 14.554], [-5.674, -0.002, 14.558], [-5.669, -5.334, 14.562], [-9.439, -5.343, 14.566], [-1.887, -0.004, 14.575], [-9.457, 0.002, 14.578], [-11.33, -2.465, 14.51], [-11.304, -7.826, 14.486], [-3.761, -2.473, 14.496], [-7.578, -2.867, 14.497], [-7.551, -8.226, 14.509], [-7.585, 2.469, 14.495], [-9.456, -2.664, 14.731], [-9.429, -8.033, 14.729], [-1.885, -2.676, 14.72], [-7.504, -9.69, 15.659], [-7.544, 1.023, 15.658], [-7.547, -4.305, 15.667], [-11.382, -1.008, 15.666], [-11.341, -6.39, 15.654], [-3.805, -1.028, 15.657], [-3.811, -1.438, 18.241], [-7.562, 1.466, 18.238], [-7.893, -3.589, 18.202], [-11.0, -7.219, 18.122], [-4.061, -6.381, 18.301], [-14.811, -4.382, 18.258], [-0.936, -1.166, 22.14], [-4.718, 1.48, 22.112], [-5.506, -3.2, 22.135], [-7.59, -7.112, 21.887], [-9.26, -0.513, 22.137], [-11.343, -4.486, 21.883], [-3.402, -2.05, 25.873], [-7.19, 0.622, 25.873], [-8.44, -3.831, 25.873], [-9.689, -8.284, 25.873], [-4.651, -6.502, 25.873], [-13.478, -5.612, 25.873], [-0.883, -1.159, 29.622], [-4.671, 1.513, 29.622], [-5.92, -2.94, 29.622], [-7.17, -7.393, 29.622], [-9.709, -0.268, 29.622], [-10.958, -4.721, 29.622]]}, "structure_relaxed_by_DFT": {"cell_angstrom": [[-7.577, 5.344, 0.0], [-7.537, -10.687, 0.0], [0.0, 0.0, 35.122]], "elements": ["O", "O", "O", "O", "O", "O", "O", "O", "O", "La", "La", "La", "La", "La", "La", "Al", "Al", "Al", "Al", "Al", "Al", "O", "O", "O", "O", "O", "O", "O", "O", "O", "O", "O", "O", "O", "O", "O", "O", "O", "O", "La", "La", "La", "La", "La", "La", "Al", "Al", "Al", "Al", "Al", "Al", "O", "O", "O", "O", "O", "O", "O", "O", "O", "O", "O", "O", "O", "O", "O", "O", "O", "O", "La", "La", "La", "La", "La", "La", "Al", "Al", "Al", "Al", "Al", "Al", "O", "O", "O", "O", "O", "O", "O", "O", "O", "O", "O", "O", "O", "O", "O", "O", "O", "O", "La", "La", "La", "La", "La", "La", "Al", "Al", "Al", "Al", "Al", "Al", "O", "O", "O", "O", "O", "O", "O", "O", "O", "K", "K", "K", "K", "K", "K", "K", "K", "K", "K", "K", "K", "K", "K", "K", "K", "K", "K", "K", "K", "K", "K", "K", "K"], "positions_angstrom": [[-11.356, -3.673, 5.5], [-3.806, 1.671, 5.5], [-3.793, -3.673, 5.5], [-7.526, -7.019, 5.5], [-7.553, 3.668, 5.5], [-7.539, -1.675, 5.5], [-9.455, -0.002, 6.412], [-9.442, -5.346, 6.412], [-1.891, -0.002, 6.412], [-9.448, -2.674, 6.418], [-9.434, -8.017, 6.418], [-9.462, 2.67, 6.418], [-13.23, -2.674, 6.457], [-5.68, 2.669, 6.457], [-5.666, -2.674, 6.457], [-7.568, -5.563, 6.594], [-7.596, 5.124, 6.594], [-7.582, -0.22, 6.594], [-11.314, -5.128, 6.594], [-3.764, 0.216, 6.594], [-3.751, -5.128, 6.594], [-13.224, -5.345, 6.539], [-5.673, -0.001, 6.539], [-5.66, -5.345, 6.539], [-11.29, -1.433, 7.615], [-11.277, -6.776, 7.615], [-3.727, -1.433, 7.615], [-7.607, -3.914, 7.616], [-7.593, -9.258, 7.616], [-7.62, 1.429, 7.616], [-7.628, -1.2, 8.091], [-7.614, -6.543, 8.091], [-7.641, 4.144, 8.091], [-11.269, -4.147, 8.091], [-3.719, 1.197, 8.091], [-3.705, -4.147, 8.091], [-13.23, -2.672, 9.063], [-5.68, 2.671, 9.063], [-5.666, -2.672, 9.063], [-13.223, -5.345, 9.209], [-5.673, -0.001, 9.209], [-5.66, -5.345, 9.209], [-9.441, -5.345, 9.22], [-1.891, -0.001, 9.22], [-9.454, -0.001, 9.22], [-11.352, -2.667, 9.187], [-3.802, 2.677, 9.187], [-3.788, -2.667, 9.187], [-7.544, -2.679, 9.187], [-7.531, -8.022, 9.187], [-7.558, 2.665, 9.187], [-9.448, -2.672, 9.292], [-9.435, -8.016, 9.292], [-1.884, -2.672, 9.292], [-7.434, -9.426, 10.464], [-7.461, 1.261, 10.464], [-7.448, -4.082, 10.464], [-11.448, -1.261, 10.464], [-11.434, -6.605, 10.464], [-3.884, -1.261, 10.464], [-7.441, -6.754, 10.614], [-7.468, 3.933, 10.614], [-7.454, -1.411, 10.614], [-11.441, -3.933, 10.614], [-3.891, 1.41, 10.614], [-3.878, -3.933, 10.614], [-9.456, -0.001, 11.785], [-9.441, -5.344, 11.787], [-1.89, -0.0, 11.784], [-9.451, -2.669, 11.86], [-9.433, -8.019, 11.86], [-1.884, -2.672, 11.861], [-13.23, -2.672, 11.872], [-5.681, 2.67, 11.868], [-5.667, -2.67, 11.869], [-7.538, -5.348, 11.887], [-15.102, -5.349, 11.888], [-7.553, -0.004, 11.89], [-11.345, -5.34, 11.886], [-3.794, 0.004, 11.888], [-3.781, -5.338, 11.889], [-13.223, -5.345, 12.016], [-5.674, -0.0, 12.017], [-5.66, -5.342, 12.016], [-11.276, -1.467, 13.004], [-11.257, -6.812, 13.001], [-3.711, -1.469, 13.002], [-7.627, -3.875, 13.003], [-7.607, -9.22, 13.002], [-7.637, 1.468, 13.002], [-11.284, -4.118, 13.447], [-3.727, 1.223, 13.444], [-3.719, -4.12, 13.446], [-7.62, -1.224, 13.447], [-7.598, -6.569, 13.446], [-7.629, 4.119, 13.445], [-13.23, -2.673, 14.498], [-5.678, 2.671, 14.484], [-5.67, -2.673, 14.486], [-13.219, -5.353, 14.601], [-5.673, 0.001, 14.607], [-5.666, -5.334, 14.604], [-9.442, -5.344, 14.624], [-1.891, -0.003, 14.645], [-9.457, 0.002, 14.648], [-11.327, -2.481, 14.487], [-11.305, -7.836, 14.478], [-3.761, -2.488, 14.482], [-7.579, -2.852, 14.482], [-7.557, -8.205, 14.486], [-7.588, 2.489, 14.484], [-9.455, -2.67, 14.632], [-9.429, -8.017, 14.628], [-1.886, -2.674, 14.624], [-7.509, -9.643, 15.617], [-7.542, 1.052, 15.617], [-7.539, -4.289, 15.619], [-11.377, -1.045, 15.622], [-11.346, -6.398, 15.613], [-3.806, -1.054, 15.617], [-3.802, -1.477, 18.185], [-7.55, 1.458, 18.19], [-7.783, -3.729, 18.172], [-11.166, -7.031, 18.139], [-3.986, -6.599, 18.232], [-14.978, -4.137, 18.214], [-0.848, -1.155, 22.062], [-4.64, 1.467, 22.051], [-5.506, -3.154, 22.08], [-7.546, -7.089, 21.964], [-9.283, -0.458, 22.057], [-11.345, -4.485, 21.902], [-3.396, -2.048, 25.827], [-7.185, 0.624, 25.827], [-8.434, -3.83, 25.827], [-9.683, -8.282, 25.827], [-4.645, -6.501, 25.827], [-13.472, -5.611, 25.827], [-0.877, -1.158, 29.575], [-4.666, 1.514, 29.575], [-5.915, -2.939, 29.575], [-7.164, -7.392, 29.575], [-9.704, -0.267, 29.575], [-10.953, -4.72, 29.575]]}, "work_of_adhesion_is_capped": "The calculated work to part is larger than the metal's own work of cohesion, so the work of adhesion is the latter. The work to part is the interface's, and a margin of under about 0.1 J/m² doesn't settle which would break first.", "notes_on_the_results": {"warnings": ["The first layer's atoms have moved sideways against one another by 1.0 Å in rms, so that layer has turned or rearranged under the rest of the film, and the results are for that structure. In PET-MAD this placing takes 0.55 J/m² to part, against a median of 0.55 for all 16."]}, "run_times": ["search of a film's placings with PET-MAD (144 atoms): 106 s on 16 vCPUs (AMD EPYC).", "r²SCAN+rVV10 relaxation of a slab, 5 runs (24 to 144 atoms): 18 to 425 s each on 16 vCPUs (AMD EPYC, Intel Xeon).", "r²SCAN+rVV10 levels of a slab (144 atoms): 144 s on 16 vCPUs (Intel Xeon)."]}